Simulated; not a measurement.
{"formula": "LaBiO3", "space_group": "R-3", "property": "Bader charges", "method": {"name": "r²SCAN, with Bader's analysis of the density", "program": "our DFT code", "known_error": "In our tests on over 100 crystals, our DFT code's and VASP's mean charges of an element differed by 0.01 e in the median, and by about 0.3 e at most, in perchlorates, where our DFT code's match a calculation with all the electrons."}, "notes": ["A Bader charge is not an oxidation state: in a salt it's usually smaller, and in an alloy it also counts how the atoms share the space.", "Our own script averages the atoms' charges, and gives any maximum of the density on a bond between two like atoms of a non-metal or metalloid to those atoms.", "The values leave out spin–orbit coupling.", "The remaining notes are on the crystal's structure and ground state.", "With spin–orbit coupling a gap in r²SCAN is usually too narrow, so it needn't be nearer the real one than the gap without."], "caution": "The crystal's structure or ground state is in some doubt; see the notes after the results.", "structure": {"cell": {"a": 6.328, "c": 14.963}, "sites": [["La", "6c", 0, 0, 0.1304], ["Bi", "6c", 0, 0, 0.3525], ["O", "18f", 0.0354, 0.2782, 0.7429]], "relaxed_in": "r²SCAN", "starting_structure": "a calculated one from the Alexandria database"}, "values": {"mean_charges_e": {"La": 2.13, "Bi": 1.85, "O": -1.32}, "mean_basin_volumes_Å3": {"La": 19.7, "Bi": 21.1, "O": 15.2}}, "ground_state": {"method": "r²SCAN", "program": "our DFT code", "energy_above_hull_meV_per_atom": 84, "magnetic_order": "none"}, "notes_on_the_results": {"notes": ["The remaining notes are on the crystal's structure and ground state.", "Another structure of this formula, one built by analogy with a form of LaAsO₃, in space group P2_1/m, lies 5 meV per atom below the crystal.", "Without spin–orbit coupling, a wide gap in r²SCAN of an oxide of Bi is typically within about 10% of the measured edge of absorption."]}, "run_times": {"this_property": ["Our DFT code, r²SCAN single point with Bader charges (10 atoms, 6×6×6 k-mesh): 13 s on 4 vCPUs (AMD EPYC)."]}}